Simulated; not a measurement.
{"formula": "TiW7", "space_group": "Im-3m", "property": "surface energy and work function", "of": {"face": "(1 1 0)", "terminations": ["4 W, with TiW3 at 2.24 Å beneath it as cut", "TiW3, with 4 W at 2.24 Å beneath it as cut"]}, "method": {"name": "r²SCAN on a slab", "program": "dft", "known_error": "In our r²SCAN tests, work functions were 0.2 eV too low on average and up to 0.7 (37 faces of 16 crystals), and five elements' mean surface energies within 21% of measurement; compounds' are untested."}, "notes": ["The surface stress is rough: in our test on one face of a metal, it went from 0.8 to 1.9 N/m with the mesh and the thickness.", "The cut breaks 42.4 W–W (2.74 to 3.16 Å) and 14.1 Ti–W (2.74 to 3.16 Å) bonds per nm², for the two new faces together.", "The slab's two sides differ, so its energy and stress are their means, and any pair of numbers is in the order of the terminations.", "The slab is bare and stoichiometric. A learned potential (PET-OMat) chose its cut and starting positions, from which r²SCAN relaxed it, with its middle held. A reconstruction may have been missed, and no other thickness was tried.", "The values leave out spin–orbit coupling."], "values": {"mean_surface_energy_J_per_m2": 3.37, "work_function_eV": [4.84, 4.75], "mean_tensile_surface_stress_averaged_over_directions_N_per_m": 4.5, "outer_atoms_move_out_from_slab_middle_A": [{"W": -0.05}, {"Ti": 0.01, "W": -0.07}]}, "structure": {"cell": {"a": 6.325}, "sites": [["Ti", "2a", 0, 0, 0], ["W", "6b", 0, 0.5, 0.5], ["W", "8c", 0.25, 0.25, 0.25]], "relaxed_in": "r²SCAN", "starting_structure": "an ordered model of a disordered alloy, made by putting other elements into a structure from the Materials Project or the Crystallography Open Database and relaxing it with the learned potential PET-OMat", "slab": {"atoms": 24, "thickness_A": 13.4, "surface_cell": {"a": 5.48, "b": 5.48, "gamma": 109.5}}}, "ground_state": {"method": "r²SCAN", "program": "dft", "energy_above_hull_meV_per_atom": 7, "magnetic_order": "none"}, "notes_on_the_results": {"notes": ["The remaining notes are on the crystal's structure and ground state.", "The crystal lies 7 meV per atom above another structure of this formula, one from OQMD in space group P4/mmm."]}, "run_times": {"this_property": ["The learned potential PET-OMat, first guess at the structure, which DFT may not use (8 atoms): 7 s on 4 vCPUs (Intel Xeon).", "The learned potential PET-OMat, screening and relaxations of candidate slabs, 3 runs (at most 112 atoms): from 19 s (1 face) to 57 s (7 faces) on 16 vCPUs, summing to 96 s.", "r²SCAN relaxation in a fixed cell, 5 runs (cell with vacuum): from 27 s (24 atoms, 49 k-points, 4 steps) to 80 s (32 atoms, 36 k-points, 6 steps) on 16 vCPUs (AMD EPYC), summing to 4.5 min.", "r²SCAN single point, 6 runs: from 25 s (32 atoms, 81 k-points, cell with vacuum) to 74 s (32 atoms, 70 k-points, cell with vacuum) on 16 vCPUs, summing to 5.9 min.", "r²SCAN single point, 2 runs (8 atoms): 47 s (1,500 k-points) and 61 s (1,701 k-points) on 4 vCPUs (AMD EPYC).", "Together these used 3.3 vCPU-hours.", "These runs were for 5 cuts of its faces together."]}}